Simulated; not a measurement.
{"formula": "SrSiN2", "space_group": "P2_1/c", "property": "large polarons", "method": {"name": "r²SCAN, by Fröhlich's model and Feynman's solution of it, from the band masses, the Born charges and the vibrations at Γ", "program": "dft", "known_error": "In our tests on six simple semiconductors and halides, the electrons' coupling lay within 20% of the value that follows from measurements in five (listed by Devreese, arXiv:cond-mat/0004497) and was half of it in CuCl (whose measured phonon we took from memory), and holes, edges of d or f bands and compounds of Pb, Bi or Po weren't tested."}, "notes": ["Masses are in electron masses, at the polar phonons' energy from each band edge, and α is the Fröhlich coupling. The model leaves out short-range forces, which can trap a carrier whatever its α.", "Here k is in the reciprocal vectors of the cell that is given.", "The remaining notes are on the crystal's structure and ground state.", "The gap in r²SCAN is typically 20 to 30% too narrow, by our tests."], "values": {"electron_frohlich_coupling": 1.77, "electron_polaron_binding_meV": 98, "electron_polaron_mass_m_e": 0.63, "hole_frohlich_coupling": 3.12, "hole_polaron_binding_meV": 172, "hole_polaron_mass_m_e": 2.6, "mean_longitudinal_polar_phonon_meV": 54}, "structure": {"cell": {"a": 5.994, "b": 7.274, "c": 5.509, "beta": 113.49}, "sites": [["Sr", "4e", 0.1617, 0.0707, 0.3241], ["Si", "4e", 0.3926, 0.6413, 0.4343], ["N", "4e", 0.282, 0.7274, 0.1188], ["N", "4e", 0.2932, 0.0899, 0.9162]], "relaxed_in": "r²SCAN", "starting_structure": "a measured one from the Crystallography Open Database"}, "ground_state": {"method": "r²SCAN", "program": "dft", "energy_above_hull_meV_per_atom": 0, "magnetic_order": "none"}, "notes_on_the_results": {"notes": ["ε∞ is 4.43 and ε₀ is 14.5, and 1/ε∞ − 1/ε₀, as a mean over directions, is 0.157. The longitudinal polar modes that screen most lie between 25 and 133 meV. One mean stands for them only roughly.", "Electrons, at Γ: the conductivity mass is 0.44, and α uses ⟨√m⟩² = 0.45. Summed over the polar modes, α is 1.77, and with a mean phonon of 54 meV the length √(ħ/2mω) is 12.5 Å. The polaron is bound by 97.9 meV, and its mass is 0.63.", "Holes, at the zone-boundary point k = (0.5, 0, 0): the conductivity mass is 1.1, and α uses ⟨√m⟩² = 1.3. Summed over the polar modes, α is 3.12, and with a mean phonon of 53 meV the length √(ħ/2mω) is 7.3 Å. The polaron is bound by 172 meV, and its mass is 2.6. With the band's anisotropy, the coupling is taken to add to the polaron's mass as α = 3.73 would in a round band. By direction and band, the masses run from about 0.70 to 5.9 or more, so one mass stands for them only roughly."]}, "run_times": {"this_property": ["r²SCAN DFPT Γ-point phonons, permittivity and Born charges with their ground state (16 atoms, 48 k-points, 4×4×4 k-mesh for the field's response in a reduced basis): 6.5 min on 16 vCPUs (Intel Xeon).", "r²SCAN single point with band energies, 2 runs (16 atoms, 48 k-points, bands at 105 k-points): 5 to 8 s each on 16 vCPUs.", "Together these used 1.8 vCPU-hours."]}}